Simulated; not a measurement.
{"formula": "Ag2SiS3", "space_group": "P2_1/c", "property": "band gap", "method": {"name": "HSE06, without phonons or spin–orbit coupling, but for the values that name the coupling", "program": "dft", "known_error": "In our tests on 80 compounds of Cu or Ag, HSE06 missed the measured gap by 0.35 eV on average, and was usually too narrow."}, "notes": ["Coordinates of k are in the reciprocal axes of the conventional cell."], "caution": "The crystal's structure or ground state is in some doubt; see the notes after the results.", "values": {"band_gap_eV": 2.52, "gap_type": "indirect", "valence_top_at": "zone-boundary point k = (0.5, 0.5, −0.5)", "conduction_bottom_at": "Γ", "least_direct_gap_eV": 2.72, "least_direct_gap_at": "Γ", "band_gap_with_spin_orbit_eV": 2.51}, "structure": {"cell": {"a": 6.642, "b": 6.657, "c": 13.241, "beta": 118.19}, "sites": [["Ag", "4e", 0.0089, 0.1092, 0.3931], ["Ag", "4e", 0.2559, 0.5299, 0.7522], ["Si", "4e", 0.3447, 0.6547, 0.4995], ["S", "4e", 0.0589, 0.7499, 0.3485], ["S", "4e", 0.3478, 0.1705, 0.0199], ["S", "4e", 0.391, 0.7035, 0.1501]], "relaxed_in": "r²SCAN", "starting_structure": "a calculated one from the Materials Project"}, "ground_state": {"method": "r²SCAN", "program": "dft", "energy_above_hull_meV_per_atom": 3, "band_gap_eV": 1.85, "magnetic_order": "none"}, "notes_on_the_results": {"notes": ["The gap with spin–orbit coupling is HSE06's, less the 0.01 eV that the coupling takes from the gap in r²SCAN on this structure.", "The remaining notes are on the crystal's structure and ground state.", "Learned potentials relaxed some other structures of this formula and put them higher, and DFT didn't calculate them, so one may still be lower."]}, "run_times": {"this_property": ["HSE06 single point with band energies (24 atoms, 18 k-points, bands at 1 k-point): 2.2 min on 16 vCPUs (AMD EPYC).", "r²SCAN+SOC single point with band energies (24 atoms, 18 k-points, with a search for the band edges): 14 min on 16 vCPUs (AMD EPYC).", "Together these used 4.4 vCPU-hours.", "Of these, the runs added for a study of the band edges with spin–orbit coupling used 3.8 vCPU-hours."]}}